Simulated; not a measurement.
{"material": "amorphous Si₇₁B₂₁Ca₈ oxide", "nominal_atomic_percent": {"B": 7.46, "Ca": 2.84, "O": 64.48, "Si": 25.22}, "how_its_cells_were_made": "The learned potential PET-MAD-S 1.6 cooled 6 melts of about 101 atoms (starting temperature 4400 to 4500 K) at 120 K/ps, with its pressure corrected to DFT's, to 45% of their starting temperature, and then to 300 K in a few ps. VASP, in r²SCAN+rVV10 without spin, then relaxed each glass's atoms and volume at 0 K. Springs kept the hot anions from pairing. So fast a quench leaves more disorder than a real glass has, and the composition may really crystallise or unmix.", "caution": "Some of these results are doubtful; see the notes after them.", "cells": 6, "density": {"method": "The volume that VASP's r²SCAN+rVV10 gave after the learned potential's quench.", "known_error": "It was 4% from the measured density (root mean square) in 45 oxide glasses and dense films.", "caution": "Some of these results are doubtful; see the notes after them.", "g_per_cm3": 2.24, "notes_on_the_results": {"caution": ["In cell 2, 11% of the volume lies over 2.2 Å from any atom, where another cell of this glass has 3%. Such holes can put the density, the conductivity and the dielectric constants far under a dense film's."]}}, "thermal_conductivity": {"method": "Calculated by the harmonic theory of Allen and Feldman, in r²SCAN+rVV10 without spin, by our plane-wave PAW DFT code. That relaxed each cell's atoms again at its volume, to 0.003 eV/Å, and found its force constants by perturbation theory, at 500 eV and Γ. They were interpolated to 4×4×4 wavevectors, with the long-ranged forces of the Born charges. A mode's diffusivity sums its couplings to the others by the heat flux, and we gave that sum's delta function a Gaussian's standard deviation of 1.5 to 1.6 meV, which is four spacings of the lower half of the modes. The modes have Bose–Einstein statistics, and the structure is frozen at every temperature. Anharmonicity, the long free paths of sound waves, any electrons' heat and a film's interfaces are left out.", "known_error": "It usually reads low, and it failed its check on films. For about 55 bulk oxide glasses at room temperature, it gave a median 0.8 of the measured value, and 0.65 to 1.1 for eight in ten. About a quarter of those were measured as diffusivities, which we multiplied by our own heat capacities. For 19 oxide and nitride films the median was 0.8 too, but that range was 0.5 to 1.6, and it predicted the changes between one laboratory's films no better than assuming none. In–Zn and In–Ga–Zn oxides read 0.45 to 0.75, and no oxide of Hf or Zr could be checked. Other temperatures are nearly unchecked, and the cold values can be much lower still, as Si₃N₄'s was at 100 K.", "numerical_tests": "In tests on three to fourteen oxide cells each, other k-points, a higher cutoff or HSE06 moved the value at 300 K by under 2%. Twice the atoms moved Al₂O₃'s by 2%, and SiO₂'s by −1 ± 8%. VASP's force constants, with our own sum, agreed within 3% in two cells.", "at_300_k_w_per_m_k": 0.816, "its_standard_error_over_the_cells": 0.04, "by_cell_at_300_k_w_per_m_k": {"1": 0.9, "2": 0.657, "3": 0.793, "4": 0.85, "5": 0.776, "6": 0.918}, "thermal_diffusivity_at_300_k_mm2_per_s": 0.481, "by_temperature_w_per_m_k": {"100 K": 0.416, "150 K": 0.571, "200 K": 0.678, "250 K": 0.757, "300 K": 0.816, "400 K": 0.898, "500 K": 0.95, "600 K": 0.984}}, "minimum_thermal_conductivity": {"method": "Cahill and Pohl's formula, for comparison, with the speeds of sound from Voigt's averages of VASP's r²SCAN+rVV10 elastic constants. For those a learned potential proposed how the ions follow a strain.", "known_error": "For about 75 oxides and nitrides, the value at 300 K was a median 1.0 times the measured one, and 0.7 to 1.6 for eight in ten. Such cells' Young's moduli average about a fifth under the measured ones, so the speeds are probably a tenth low.", "longitudinal_and_transverse_speeds_km_per_s": [5.16, 3.1], "at_300_k_w_per_m_k": 0.96, "at_high_temperature_w_per_m_k": 1.1}, "thermodynamics": {"method": "Our harmonic sums over the same r²SCAN+rVV10 modes of our DFT code, at constant volume.", "known_error": "They weren't checked against measurements. They leave out anharmonicity, expansion, the glass transition and the configurational entropy.", "heat_capacity_j_per_g_k": {"100 K": 0.282, "150 K": 0.43, "200 K": 0.557, "250 K": 0.664, "300 K": 0.755, "400 K": 0.897, "500 K": 0.996, "600 K": 1.07}, "vibrational_entropy_at_300_k_j_per_k_and_mole_of_atoms": 14.5, "zero_point_energy_mev_per_atom": 107.0}, "vibrations": {"method": "Our sums over the same harmonic r²SCAN+rVV10 modes and Allen–Feldman diffusivities of our DFT code, with the cells pooled. A participation ratio is 1 where all atoms share a mode's energy equally.", "known_error": "They weren't checked against measurements. In four cells of various glasses, VASP's wavenumbers agreed within about 5 cm⁻¹ (root mean square). So small a cell describes the lowest band poorly, and overstates a localised mode's participation ratio.", "columns": ["per cent of the modes", "their mean diffusivity in mm²/s", "per cent of the conductivity at 300 K", "their mean participation ratio at Γ", "per cent of the infrared intensity at Γ, by the Born charges of every cell"], "by_wavenumber_per_cm": {"0 to 100": [7.3, 0.804, 20.5, 0.4, 0.2], "100 to 200": [11.5, 0.677, 26.4, 0.43, 0.5], "200 to 300": [11.0, 0.565, 19.7, 0.44, 1.1], "300 to 400": [12.0, 0.433, 14.7, 0.46, 3.3], "400 to 500": [10.7, 0.306, 8.1, 0.43, 8.9], "500 to 600": [5.9, 0.238, 2.9, 0.34, 3.1], "600 to 700": [6.0, 0.265, 2.6, 0.27, 2.6], "700 to 800": [6.1, 0.287, 2.3, 0.27, 4.0], "800 to 900": [5.7, 0.137, 0.8, 0.2, 5.6], "900 to 1000": [4.3, 0.068, 0.2, 0.11, 9.6], "1000 to 1100": [6.8, 0.153, 0.6, 0.15, 28.2], "1100 to 1200": [6.6, 0.238, 0.7, 0.19, 13.9], "1200 to 1300": [2.1, 0.153, 0.1, 0.08, 4.0], "1300 to 1400": [1.9, 0.136, 0.1, 0.06, 8.2], "1400 to 1500": [1.7, 0.153, 0.0, 0.06, 6.0], "1500 to 1600": [0.2, 0.069, 0.0, 0.02, 0.5], "2000 to 2100": [0.1, 0.039, 0.0, 0.02, 0.3]}}, "dielectric_response": {"method": "Perturbation theory in r²SCAN+rVV10 by our DFT code, on a shifted 2×2×2 mesh, with the ions' part from the harmonic modes at Γ. One soft mode can dominate that part in a cell, so these are medians over every cell.", "known_error": "These weren't themselves checked against measurements. In 356 oxide cells both constants were a median 2% above those of a method in VASP, whose static constant erred by about 25% against measured oxides. That one was 1.6 to 1.8 times too high for five of nine films with much La or Zr, and only 0.4 to 0.6 of the four highest measured constants, those of Nb₂O₅, SrTa₂O₆, LaLuO₃ and a bismuth borate.", "electronic_dielectric_constant": 2.22, "static_dielectric_constant": 4.51, "mean_born_charges_e": {"B": 2.16, "Ca": 2.29, "O": -1.61, "Si": 3.21}}, "notes_on_the_results": {"caution": ["In these cells, as last relaxed in r²SCAN+rVV10 by our DFT code, boron has only two neighbours within 2 Å at 1 of 46 sites. The learned potential's fast quench often leaves such atoms, which a real glass needn't have. In r²SCAN+rVV10, cells with them typically have a harmonic mode at 1,800 to 2,100 cm⁻¹, which cells without them lack."]}, "run_times": ["r²SCAN+rVV10 relaxation, perturbation theory with a field and Allen–Feldman sums in our DFT code, 6 runs (96 to 104 atoms): 374 to 625 s each on 16 vCPUs (AMD EPYC, Intel Xeon)."]}